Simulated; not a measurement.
{"formula": "Rb3SmTm2S6", "space_group": "C2/m", "property": "relaxed structure and formation energy", "method": {"name": "r²SCAN+rVV10", "program": "our DFT code"}, "notes": ["A learned potential took the relaxation's first steps, and DFT finished it. No distortion of lower symmetry was looked for, except any that an order of spins or orbitals brings, so the crystal may be unstable against one.", "The hull is built from a list of measured and predicted phases of these elements, in the same method. Most of those were relaxed by a learned potential and then loosely by DFT, which in a few left the potential's cell as it was.", "A label such as Rb1 counts that element's sites, in the structure's order.", "The formation energy is relative to bcc Rb, rhombohedral Sm, hcp Tm (taken without spin, though weak 5d moments would lower that metal by about 25 meV per atom in r²SCAN with 4f frozen) and orthorhombic S₈.", "Our list of phases has no other structure of this formula, so none was compared.", "Sm and Tm are calculated as trivalent, with their 4f electrons held in the core, so those moments and levels are left out. Their PAW files are pslibrary's, regenerated with an added f projector that was set by agreement with VASP.", "Holding 4f in the core leaves false steps in formation energy from one lanthanide to the next. The energy above the hull mostly cancels these steps. A frozen 4f shell overstates the lanthanides' contraction. In our r²SCAN tests against measured cells, insulators' volumes were typically 2% too large with Pr or Nd and 1 to 2% too small with Dy to Tm, against 0.5% too large with Y, La or Lu. Sm's empty 4f level may really lie below the conduction band, and narrow the gap. Tm's empty 4f level may really lie below the conduction band, and narrow the gap.", "The gap in r²SCAN+rVV10 is usually too narrow, unless a real 4f level lies inside it."], "structure": {"cell": {"a": 6.98, "b": 12.089, "c": 7.957, "beta": 107.02}, "sites": [["Rb", "2a", 0, 0, 0], ["Rb", "4g", 0, 0.3352, 0], ["Sm", "2d", 0, 0.5, 0.5], ["Tm", "4h", 0, 0.1668, 0.5], ["S", "4i", 0.222, 0, 0.6928], ["S", "8j", 0.2357, 0.3288, 0.6935]], "relaxed_in": "r²SCAN+rVV10", "before_relaxation": {"source": "a calculated one from the Alexandria database", "space_group": "C2/m", "cell": {"a": 7.058, "b": 12.225, "c": 8.04, "beta": 107.02}, "sites": [["Rb", "2a", 0, 0, 0], ["Rb", "4g", 0, 0.3345, 0], ["Sm", "2d", 0, 0.5, 0.5], ["Tm", "4h", 0, 0.1668, 0.5], ["S", "4i", 0.2219, 0, 0.6912], ["S", "8j", 0.2348, 0.3291, 0.6915]]}}, "values": {"formation_energy_eV_per_atom": -2.17, "energy_above_hull_meV_per_atom": 3, "band_gap_eV": 2.6, "gap_is_direct": false, "least_direct_gap_eV": 2.98, "density_g_per_cm3": 4.85, "volume_Å3_per_atom": 26.75, "magnetic_order_without_4f_moments": "none", "dimensions_of_bonding": 3, "is_polar": false, "nearest_neighbours_Å": {"Tm–S": 2.73, "Sm–S": 2.8, "Rb–S": 3.25}, "neighbours": {"Rb1": "6 S (2 at 3.25 and 4 at 3.32 Å) [RbS₆ octahedron, angles 74 to 106°]", "Rb2": "6 S (2 at 3.26, 2 at 3.31 and 2 at 3.32 Å) [RbS₆ octahedron, angles 74 to 106°]", "Sm": "6 S (2 at 2.80 and 4 at 2.81 Å) [SmS₆ octahedron, angles 85 to 95°]", "Tm": "6 S at 2.73 Å [TmS₆ octahedron, angles 85 to 94°]", "S1": "2 Tm at 2.73 Å, 1 Sm at 2.80 Å and 3 Rb (1 at 3.25 and 2 at 3.31 Å)", "S2": "2 Tm at 2.73 Å, 1 Sm at 2.81 Å and 3 Rb (1 at 3.26 and 2 at 3.32 Å)"}, "shortest_distances_of_other_pairs_Å": {"Rb–Rb": 3.98}, "lowest_mixture_of_other_formulas": [{"formula": "RbTmS2", "space_group": "R-3m", "share_of_atoms": 0.667, "formation_energy_eV_per_atom": -2.182, "structure_is_from": "the Materials Project"}, {"formula": "RbSmS2", "space_group": "R-3m", "share_of_atoms": 0.333, "formation_energy_eV_per_atom": -2.156, "structure_is_from": "the Materials Project"}], "energy_above_that_mixture_meV_per_atom": 3}, "notes_on_the_results": {"notes": ["Through its 6 S, Sm shares edges with 6 Tm. Through its 6 S, Tm shares edges with 3 Sm and 3 Tm. That count leaves out Rb.", "No moments survive from a start with parallel spins.", "The band gap is indirect, from Γ to the zone-boundary point k = (0, 1, 0). The least direct gap lies at a point near k = (0.49, 0.35, −0.47). Here k is in the reciprocal axes of the conventional cell."], "on_the_method": {"known_error": "On compounds with a large volume per atom in our tests, it missed measured formation enthalpies by 0.06 eV per atom and volumes by 1.7% on average. Its competing phases and elements may have used any of our builds. Put on one zero, their energies agreed within 0.13 meV per atom in nine of ten, but about one magnetic run in fifty ended in another state."}}, "run_times": {"relaxation_and_ground_state": ["The learned potential PET-OMat, first guess at the structure, which DFT may not use (12 atoms): 12 s on 4 vCPUs (AMD EPYC).", "Our DFT code, r²SCAN+rVV10 single point (12 atoms, 30 k-points, spin-polarised): 26 s on 4 vCPUs (Intel Xeon).", "Our DFT code, r²SCAN+rVV10 single point (12 atoms, 135 k-points): 13 s on 16 vCPUs (Intel Xeon).", "Our DFT code, r²SCAN+rVV10 relaxation (12 atoms, 30 k-points, 5 steps): 10 s on 16 vCPUs (Intel Xeon).", "Our DFT code, r²SCAN+rVV10 single point with band energies (12 atoms, 30 k-points, bands at 77 k-points): 10 s on 16 vCPUs (Intel Xeon).", "Our DFT code, r²SCAN+rVV10 single point with band energies, 2 runs (12 atoms, 30 k-points): 19 s (bands at 17 k-points) and 21 s (bands at 18 k-points) on 4 vCPUs (Intel Xeon).", "Together these used 14 vCPU-minutes."]}}